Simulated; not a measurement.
{"formula": "Rb2PbSi2O7", "space_group": "C2/c", "property": "spin–orbit splittings at the band edges", "method": {"name": "r²SCAN with spin–orbit coupling", "program": "dft", "known_error": "In our tests on 11 semiconductors with no atom heavier than tellurium, r²SCAN's split-off energies were typically 5% under the measured ones (in Carrier and Wei, arXiv:cond-mat/0403409), while its gaps are usually too narrow, and its spin splittings have had only one test against measurement (Sakano et al., arXiv:1205.3005)."}, "notes": ["The bands, and so the gap, were made self-consistent with spin–orbit coupling, with no atom moved.", "The crystal has an inversion, which with time reversal keeps every level twofold, so no band's spins are split.", "The remaining notes are on the crystal's structure and ground state.", "The gap in r²SCAN is typically 20 to 30% too narrow, by our tests."], "values": {"r²SCAN_gap_without_the_coupling_eV": 2.64, "r²SCAN_gap_with_the_coupling_eV": 2.67, "valence_top_at": "Γ", "conduction_bottom_at": "Γ", "valence_spin_splitting_meV": 0, "valence_spin_splitting_coefficient_α_eV_Å": 0, "conduction_spin_splitting_meV": 0, "conduction_spin_splitting_coefficient_α_eV_Å": 0}, "structure": {"cell": {"a": 9.806, "b": 5.598, "c": 13.123, "beta": 105.83}, "sites": [["Rb", "8f", 0.153, 0.2104, 0.6788], ["Pb", "4c", 0.25, 0.25, 0], ["Si", "8f", 0.0331, 0.2764, 0.3748], ["O", "4e", 0, 0.1851, 0.25], ["O", "8f", 0.1131, 0.4663, 0.8782], ["O", "8f", 0.1254, 0.0703, 0.4462], ["O", "8f", 0.1243, 0.3129, 0.1083]], "relaxed_in": "r²SCAN", "starting_structure": "a guess, made by putting other elements into another crystal's structure, and relaxing or resizing it with learned potentials"}, "ground_state": {"method": "r²SCAN", "program": "dft", "energy_above_hull_meV_per_atom": 9, "magnetic_order": "none"}, "notes_on_the_results": {"notes": ["Without the coupling, neither edge is a threefold level that lies clear of the other bands, so no split-off energy is given."]}, "run_times": {"this_property": ["r²SCAN+SOC single point with band energies (24 atoms, 32 k-points, with a search for the band edges over many further k-points): 30 s on 16 vCPUs (Intel Xeon)."]}}